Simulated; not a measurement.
{"formula": "Y3Sc", "space_group": "Pmmn", "property": "orbital make-up of the electronic states", "method": {"name": "r²SCAN, with Löwdin's projections of the states", "program": "our DFT code", "known_error": "In our tests on 61 crystals, our DFT code and VASP agreed within 0.05 eV on a centre and 1 point on a share nine times in ten, but another choice of orbitals often changes a share by 10 to 60% of itself, and typically moves a centre by 0.1 eV, or by 0.3 for an early metal's d and 0.7 for a metal's p."}, "notes": ["Our DFT code projects the states on free atoms' orbitals, made orthogonal by Löwdin's method, and our own script averages over energy, so counts and shares are approximate.", "A shell's centre is the mean energy of the middle 80% of its filled states, over all its element's atoms, and its marks are the means around their 10% and 90% points. Its count includes its share of the bonds, so a formally empty shell has one too.", "Energies are from the Fermi level, and states are counted down to −17 eV. A shell may have gaps between its marks, so its centre is a mean and needn't be a level. Weight in a distant band can pull a mark far out, and the centre too.", "Densities of states are of both spins, and are converged to about 5%, except beside narrow peaks and in dips. Those at the Fermi level are averaged over about 0.1 eV, so beside a steep edge they take in its tail.", "The rest of the states lies in shells that aren't named, such as most elements' outer s, or in no orbital, as between the atoms. Most metals' empty p shells aren't projected on, so their neighbours' counts and shares take in part of that weight.", "The d shells of Y and Sc are wide enough to take in part of the neighbours' states, so their weight in the filled states and at the Fermi level can be too high.", "The remaining notes are on the crystal's structure and ground state.", "r²SCAN can give a metal moments that are too large, or that the real one lacks, and can choose the wrong order."], "structure": {"origin_choice": 2, "cell": {"a": 5.733, "b": 7.113, "c": 6.168}, "sites": [["Y", "2a", 0.25, 0.25, 0.1558], ["Y", "4e", 0.25, 0.0015, 0.6698], ["Sc", "2b", 0.25, 0.75, 0.1713]], "relaxed_in": "r²SCAN", "starting_structure": "a calculated one from the Alexandria database"}, "values": {"filled_shells": {"Y 4d": {"electrons_per_atom": 2.1, "centre_eV": -1.02, "lower_mark_eV": -2.2, "upper_mark_eV": -0.3}, "Sc 3d": {"electrons_per_atom": 1.6, "centre_eV": -0.84, "lower_mark_eV": -1.8, "upper_mark_eV": -0.2}}, "states_at_the_fermi_level_per_eV_per_atom": 0.87, "mean_states_per_eV_per_atom_in_ranges_from_the_fermi_level": {"−1.5 to 0 eV": 1.22, "−0.3 to 0 eV": 0.85, "0 to 0.3 eV": 0.9, "0 to 1.5 eV": 1.6}, "shares_at_the_fermi_level_percent": {"Y 4d": 64, "Sc 3d": 24, "the rest": 12}, "states_at_the_fermi_level_per_eV_per_atom_of_its_element": {"Y 4d": 0.75, "Sc 3d": 0.85}}, "ground_state": {"method": "r²SCAN", "program": "our DFT code", "energy_above_hull_meV_per_atom": 24, "magnetic_order": "ferromagnetic"}, "notes_on_the_results": {"notes": ["Within 1.5 eV of the Fermi level the density of states, per eV and atom and averaged over about 0.1 eV, is highest (2.27) at +1.35 eV. Within 1.5 eV of the Fermi level it is lowest (0.82) at −0.20 eV."]}, "run_times": {"this_property": ["Our DFT code, r²SCAN single point with density of states (8 atoms, 180 k-points, 1,188-point k-mesh for the density of states, spin-polarised): 40 s on 16 vCPUs (AMD EPYC)."]}}